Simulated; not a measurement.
{"formula": "Ba2MnS3", "space_group": "Pnma", "property": "electric field gradients and quadrupole couplings", "method": {"name": "r²SCAN+rVV10", "program": "dft", "known_error": "In our tests on 74 crystals, none a known magnet or with a U, 83 quadrupole couplings lay typically 10% from the measured ones, but small ones can be far off, and in four salts with nearly degenerate d orbitals Fe's Mössbauer splittings were mostly 1.6 to 3 times too large."}, "notes": ["The gradients are for atoms at rest. Vzz is the tensor's principal value of largest size. A coupling is the size of eQVzz/h, for the isotope's tabulated quadrupole moment Q (Stone, IAEA, INDC(NDS)-0833, 2021). A site's number counts its element's sites in the structure's order.", "The gradients are those of the magnetic state, whose order, uneven filling of the orbitals or slight distortion can give a site a gradient or an asymmetry that the structure's symmetry forbids. Where it makes a site's atoms differ, the largest is given. An NQR line leaves out the hyperfine field of that order, which would split it.", "The remaining notes are on the crystal's structure and ground state.", "Without a U, the gap in r²SCAN+rVV10 of a compound with moments on an open d shell can be several times too narrow.", "r²SCAN+rVV10 can choose the wrong magnetic order, or give one to a crystal that really has none."], "caution": "Some of these results are doubtful; see the notes after them.", "values": {"sites": {"Ba1": {"Vzz_1e21_V_per_m2": -5.51, "asymmetry": 0.43, "isotope": "137Ba", "quadrupole_coupling_size_MHz": 31.4, "highest_NQR_line_MHz": 16.2}, "Ba2": {"Vzz_1e21_V_per_m2": -6.35, "asymmetry": 0.64, "isotope": "137Ba", "quadrupole_coupling_size_MHz": 36.2, "highest_NQR_line_MHz": 19.3}, "Mn": {"Vzz_1e21_V_per_m2": 1.44, "asymmetry": 0.84, "Vzz_axis": "at 57° to its shortest bond (to S)", "isotope": "55Mn", "quadrupole_coupling_size_MHz": 11.5, "highest_NQR_line_MHz": 3.12}, "S1": {"Vzz_1e21_V_per_m2": 4.39, "asymmetry": 0.69, "isotope": "33S", "quadrupole_coupling_size_MHz": 7.37, "highest_NQR_line_MHz": 3.97}, "S2": {"Vzz_1e21_V_per_m2": 3.16, "asymmetry": 0.31, "isotope": "33S", "quadrupole_coupling_size_MHz": 5.3, "highest_NQR_line_MHz": 2.69}, "S3": {"Vzz_1e21_V_per_m2": 2.83, "asymmetry": 0.19, "isotope": "33S", "quadrupole_coupling_size_MHz": 4.75, "highest_NQR_line_MHz": 2.39}}}, "structure": {"cell": {"a": 8.795, "b": 4.296, "c": 17.054}, "sites": [["Ba", "4c", 0.0817, 0.25, 0.2131], ["Ba", "4c", 0.2414, 0.25, 0.9556], ["Mn", "4c", 0.1267, 0.25, 0.6326], ["S", "4c", -0.0054, 0.25, 0.399], ["S", "4c", 0.1805, 0.25, 0.7708], ["S", "4c", 0.3718, 0.25, 0.5722]], "relaxed_in": "r²SCAN+rVV10", "starting_structure": "a measured one from the Crystallography Open Database"}, "ground_state": {"method": "r²SCAN+rVV10", "program": "dft", "energy_above_hull_meV_per_atom": 0, "magnetic_order": "antiferromagnetic"}, "notes_on_the_results": {"notes": ["By Löwdin's projections, Mn's d orbitals hold 5.38 electrons, and dxy + dx²−y² − (dxz + dyz)/2 − dz² is +0.02, with z along the axis of Vzz. These counts move charge from anions to cations, so they compare only between sites with like neighbours, and to about 0.03 electron. A positive imbalance makes Vzz more positive, but uneven p orbitals, which aren't counted, often outweigh it.", "Where the asymmetry is near 1, Vzz's sign and axis say little."]}, "run_times": {"this_property": ["r²SCAN+rVV10 single point with electric field gradients (48 atoms, 36 k-points, spin-polarised): 3.3 min on 16 vCPUs (Intel Xeon).", "r²SCAN+rVV10 single point (48 atoms, 36 k-points, spin-polarised): 89 s on 16 vCPUs (AMD EPYC).", "Together these used 76 vCPU-minutes."]}}